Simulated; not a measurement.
{"series": "Loss of OH2 from MCl3(OH2) as a neutral molecule, in the gas", "what_changes": "the central atom, M", "about": "These values are gathered from the members' own records, and the series may have further members that aren't given here. A pair of members is compared in the methods that have both. The methods disagree on it if two put it in opposite orders, each by more than any stated margin, and it's otherwise too close to tell if one is within that margin. Signs are counted likewise. A percentage is null where the mean size is within the margin. Agreement between methods doesn't show that they're right.", "quantities": [{"quantity": "the reaction's enthalpy at 298 K, in kJ/mol", "methods_and_checks": ["Single points, in Gaussian bases, on PBE0-D3(BJ) structures, with shared vibrational and spin–orbit terms. CCSD(T) is in a triple-zeta basis, with MP2's correction to quadruple zeta. A member may never have been made. The check that follows covers only the members that are marked as within it. On 25 measured binding enthalpies of neutral ligands (mostly CO on transition metals, and amines and ethers on group 13), ωB97M-V is off by a mean of 13 kJ/mol (12%), and misses the marks that were set beforehand."], "members": [{"member": "ScCl3(OH2)", "ωB97M-V": 120.2, "PBE0-D3(BJ)": 117.2, "r²SCAN-D4": 120.1, "ωB97M(2)": 122.7, "CCSD(T)": 126.3}, {"member": "YCl3(OH2)", "ωB97M-V": 115.6, "PBE0-D3(BJ)": 112.1, "r²SCAN-D4": 114.7, "ωB97M(2)": 116.0, "CCSD(T)": 116.2}, {"member": "LaCl3(OH2)", "ωB97M-V": 95.9, "PBE0-D3(BJ)": 91.6, "r²SCAN-D4": 92.0, "ωB97M(2)": 96.5, "CCSD(T)": 95.8}, {"member": "BCl3(OH2)", "note": "It's within the check.", "ωB97M-V": 26.2, "PBE0-D3(BJ)": 25.6, "r²SCAN-D4": 23.3, "ωB97M(2)": 22.9, "CCSD(T)": 20.9}, {"member": "AlCl3(OH2)", "note": "It's within the check.", "ωB97M-V": 110.9, "PBE0-D3(BJ)": 110.1, "r²SCAN-D4": 112.9, "ωB97M(2)": 109.1, "CCSD(T)": 108.4}, {"member": "GaCl3(OH2)", "note": "It's within the check.", "ωB97M-V": 79.0, "PBE0-D3(BJ)": 76.4, "r²SCAN-D4": 81.5, "ωB97M(2)": 78.6, "CCSD(T)": 77.1}, {"member": "InCl3(OH2)", "note": "It's within the check.", "ωB97M-V": 79.6, "PBE0-D3(BJ)": 75.3, "r²SCAN-D4": 81.3, "ωB97M(2)": 79.3, "CCSD(T)": 76.6}, {"member": "SbCl3(OH2)", "note": "In the lowest form found, OH2 is only loosely held, over 1.3 times the sum of the covalent radii from the centre.", "ωB97M-V": 30.1, "PBE0-D3(BJ)": 29.3, "r²SCAN-D4": 30.7, "ωB97M(2)": 27.6, "CCSD(T)": 25.7}], "agreement": {"margin": 4.0, "all methods": {"on_each_member's_sign": {"agree": 8, "disagree": 0}, "on_each_pair's_order": {"agree": 25, "disagree": 0, "too_close_to_tell": 3}}, "PBE0-D3(BJ) against ωB97M-V": {"on_each_member's_sign": {"agree": 8, "disagree": 0}, "on_each_pair's_order": {"agree": 25, "disagree": 0, "too_close_to_tell": 3}, "mean_difference": -2.49, "mean_absolute_difference_as_percent_of_the_mean_size": 3.0, "mean_absolute_difference_in_changes_between_members_as_percent_of_their_mean_size": 4.3}, "r²SCAN-D4 against ωB97M-V": {"on_each_member's_sign": {"agree": 8, "disagree": 0}, "on_each_pair's_order": {"agree": 25, "disagree": 0, "too_close_to_tell": 3}, "mean_difference": -0.125, "mean_absolute_difference_as_percent_of_the_mean_size": 2.2, "mean_absolute_difference_in_changes_between_members_as_percent_of_their_mean_size": 6.5}, "ωB97M(2) against ωB97M-V": {"on_each_member's_sign": {"agree": 8, "disagree": 0}, "on_each_pair's_order": {"agree": 26, "disagree": 0, "too_close_to_tell": 2}, "mean_difference": -0.6, "mean_absolute_difference_as_percent_of_the_mean_size": 1.8, "mean_absolute_difference_in_changes_between_members_as_percent_of_their_mean_size": 5.2}, "CCSD(T) against ωB97M-V": {"on_each_member's_sign": {"agree": 8, "disagree": 0}, "on_each_pair's_order": {"agree": 26, "disagree": 0, "too_close_to_tell": 2}, "mean_difference": -1.31, "mean_absolute_difference_as_percent_of_the_mean_size": 3.6, "mean_absolute_difference_in_changes_between_members_as_percent_of_their_mean_size": 9.5}}}, {"quantity": "the length of the bond that breaks, in Å", "methods_and_checks": ["Relaxed in PBE0-D3(BJ), in the DFT code. On 33 measured gas-phase bond lengths, PBE0-D3(BJ) is off by a mean of 0.009 Å (0.5%), and passes the marks that were set beforehand."], "members": [{"member": "ScCl3(OH2)", "PBE0-D3(BJ)": 2.178}, {"member": "YCl3(OH2)", "PBE0-D3(BJ)": 2.341}, {"member": "LaCl3(OH2)", "PBE0-D3(BJ)": 2.537}, {"member": "BCl3(OH2)", "PBE0-D3(BJ)": 1.656}, {"member": "AlCl3(OH2)", "PBE0-D3(BJ)": 1.946}, {"member": "GaCl3(OH2)", "PBE0-D3(BJ)": 2.079}, {"member": "InCl3(OH2)", "PBE0-D3(BJ)": 2.297}]}]}